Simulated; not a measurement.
{"material": "amorphous Al₀.₉Ta₀.₁O₁.₆ on monolayer MoS₂", "family": "amorphous insulators on monolayer channels", "design": {"channel": "MoS2", "host": "Al", "guest": "Ta", "share": 0.1, "nitrogen": 0}, "what": "one periodic stack of amorphous Al₀.₉Ta₀.₁O₁.₆ and monolayer MoS₂, with two interfaces", "formula": "Al45Mo12Ta5H8O84S24", "method": "A stack is periodic, with one perfect trigonal prismatic sheet of 12 formula units between the two faces of a film of the insulator. The film was melted and quenched alone by the learned potential PET-MAD, with every mass set to 25 u, and four hydrogens on each face, which extra anions balance (two H₂O in an oxide). Restraints kept it within 21 Å, the anions apart, and each hydrogen on an anion near its face. That potential, with D3's dispersion, laid the sheet on the film and set the stack's height. Then r²SCAN+rVV10 relaxed its atoms for up to about eight steps at Γ, and r²SCAN at one other k-point lined up the sheet and the film's middle by the potentials at their atoms. The insulator's edges are medians over 6 cells of the glass alone, which PET-MAD quenched and r²SCAN relaxed. They are from PBE0 with 1/ε∞ of exact exchange, in one snapshot of PET-MAD's zero-point and 300 K vibrations. The sheet is cut from the 2H crystal, as r²SCAN+rVV10 relaxes that. Its edges are the free sheet's in HSE06, each moved as spin–orbit coupling moves r²SCAN's. The code is our DFT code, but for the crystal, the spin–orbit shifts and the glass's ε∞, which are VASP's.", "check_against_measurements": {"summary": "This method failed its check, against 20 barriers for holes by photoemission on MoS₂ and WS₂ of one or more layers. A change of insulator was 1.31 eV off (root mean square), where 0.5 was allowed and predicting no change gives 1.28. The values were 1.0 eV off, and the worst, one each of TiO₂ and ZnO, 2.5 eV. Three changes of channel on silica were 0.95 eV off, against 0.57. Six conduction edges by internal photoemission were from 0.4 eV too low to 1.4 eV too high. These figures are from before hydrogen was tethered to the anions in the melt. The channel's gap, which the barrier for electrons subtracts, is unchecked, as are the density, the permittivity and the bonds.", "properties": {}}, "caveats": ["The barriers rest on the dipoles of the film's faces, which the potential and the assumed amount of hydrogen set, and the standard errors leave that out. The potential feels no long-range field, and nothing keeps a film unpolarised. So a stack's barriers are for the film's middle, between faces whose own can differ by 2 eV. An insulator that is grown on a sheet may meet it quite differently, and its screening of the sheet's gap isn't included.", "A stack has a gap if r²SCAN gives it over 0.3 eV at its one k-point. The others are averaged in, and the mean is unsound if they are the majority.", "By our own rule, a cell is partly crystallised if its cations' strongest Bragg peak is over half a perfect crystal's. Glassy ones have 0.15 to 0.4 of it, and some lie between.", "The hybrid's gaps of these glasses can miss those of real films by about 2 eV either way. Silica's is 9.9 eV against a measured 8.9 (Afanas'ev and Stesmans, 2000).", "The quick quench leaves defects in some films, such as molecules of water, or silicon with under four anions."], "against_photoemission": "This very pair wasn't compared. In the check's Al₂O₃ on monolayer MoS₂, the insulator's conduction edge over the channel's valence edge is 0.31 eV above one group's measured value, and the barrier for holes is 0.61 eV below one group's measured value. In the check's Al₂O₃ on multilayer MoS₂, the barrier for holes is within 0.1 eV of the median of 2 series of measurements (whose values span 0.0 eV). This design may miss by another amount.", "this_stack": {"electron_barrier_ev": 1.963, "hole_barrier_ev": 3.102, "r2scan_gap_at_one_k_point_ev": 2.077}, "mean_of_all_stacks": {"electron_barrier_ev": 2.095, "hole_barrier_ev": 2.972, "percent_with_a_gap": 100.0}, "partly_crystallised": false, "strongest_bragg_peak_of_the_cations": 0.161, "closest_pair_across_without_hydrogen": {"atoms": "S–O", "angstrom": 2.87}, "hydrogens_on_no_anion": 0, "oxygens_with_two_or_more_hydrogens": 0, "quench_ps": 13.8, "structure_from_learned_potential": {"lattice_angstrom": [[11.0, 0.0, 0.0], [-5.5, 9.526, 0.0], [0.0, 0.0, 26.69]], "sites_fractional": [["Mo", 0.1681, 0.6706, 0.0562], ["S", 0.8332, 0.3377, 0.9989], ["S", 0.8361, 0.3391, 0.1151], ["Mo", 0.3344, 0.0031, 0.0572], ["S", 0.0002, 0.6706, 0.9984], ["S", 0.0026, 0.6721, 0.1147], ["Mo", 0.1677, 0.1724, 0.0559], ["S", 0.8349, 0.8382, 0.9981], ["S", 0.8352, 0.8391, 0.1146], ["Mo", 0.3336, 0.5039, 0.0554], ["S", 0.0005, 0.1714, 0.9979], ["S", 0.0016, 0.1721, 0.1145], ["Mo", 0.5014, 0.8379, 0.0563], ["S", 0.1666, 0.5036, 0.9976], ["S", 0.1684, 0.5043, 0.1142], ["Mo", 0.5013, 0.3382, 0.0569], ["S", 0.1685, 0.0043, 0.9984], ["S", 0.1675, 0.0057, 0.1143], ["Mo", 0.6685, 0.6709, 0.0564], ["S", 0.336, 0.3378, 0.9976], ["S", 0.3337, 0.34, 0.1137], ["Mo", 0.8351, 0.005, 0.0564], ["S", 0.502, 0.6712, 0.9978], ["S", 0.4994, 0.67, 0.1138], ["Mo", 0.6686, 0.1711, 0.0577], ["S", 0.3348, 0.8381, 0.998], ["S", 0.3347, 0.8366, 0.1145], ["Mo", 0.8342, 0.5045, 0.0569], ["S", 0.5013, 0.1694, 0.0002], ["S", 0.5007, 0.171, 0.1156], ["Mo", 0.0008, 0.8377, 0.0564], ["S", 0.6682, 0.5039, 0.9986], ["S", 0.6678, 0.505, 0.1153], ["Mo", 0.0011, 0.3379, 0.0563], ["S", 0.6687, 0.006, 0.9986], ["S", 0.6683, 0.0033, 0.115], ["O", 0.8846, 0.6907, 0.2314], ["Al", 0.3679, 0.0462, 0.4914], ["O", 0.6137, 0.4804, 0.8124], ["O", 0.3857, 0.1665, 0.7958], ["O", 0.1292, 0.9481, 0.6479], ["Ta", 0.1563, 0.1136, 0.623], ["O", 0.7888, 0.4908, 0.4342], ["O", 0.8191, 0.2, 0.6915], ["Al", 0.9804, 0.3228, 0.6658], ["O", 0.3212, 0.6565, 0.6409], ["Al", 0.7846, 0.0953, 0.7483], ["O", 0.2103, 0.8623, 0.2133], ["O", 0.2715, 0.1926, 0.7], ["Ta", 0.6896, 0.9007, 0.5201], ["O", 0.9641, 0.4377, 0.6255], ["Al", 0.5706, 0.4504, 0.3356], ["Al", 0.3679, 0.9318, 0.2469], ["Al", 0.4828, 0.8035, 0.6733], ["O", 0.8925, 0.7773, 0.6902], ["O", 0.4822, 0.4047, 0.4832], ["O", 0.0644, 0.5878, 0.4668], ["O", 0.5303, 0.9722, 0.6492], ["O", 0.0852, 0.1259, 0.3339], ["O", 0.4574, 0.8502, 0.2217], ["Al", 0.1771, 0.1964, 0.4734], ["O", 0.2594, 0.282, 0.4167], ["O", 0.605, 0.0568, 0.7432], ["O", 0.218, 0.5213, 0.8456], ["O", 0.236, 0.3164, 0.5244], ["O", 0.6, 0.397, 0.5608], ["Al", 0.2499, 0.1989, 0.3577], ["Al", 0.9962, 0.5857, 0.796], ["Al", 0.5699, 0.0587, 0.5877], ["O", 0.5909, 0.6396, 0.3179], ["O", 0.6233, 0.4516, 0.6549], ["Al", 0.2069, 0.6314, 0.7125], ["O", 0.0322, 0.9975, 0.2297], ["O", 0.3896, 0.7398, 0.7305], ["Al", 0.4947, 0.8773, 0.4446], ["O", 0.5996, 0.4431, 0.2649], ["Al", 0.8963, 0.4318, 0.4643], ["O", 0.5272, 0.2159, 0.7056], ["O", 0.3219, 0.8519, 0.316], ["Al", 0.0589, 0.8448, 0.2347], ["O", 0.0816, 0.228, 0.6556], ["O", 0.6977, 0.0064, 0.4643], ["O", 0.8363, 0.6287, 0.6183], ["Ta", 0.8899, 0.8527, 0.7574], ["Al", 0.2725, 0.5016, 0.5237], ["Al", 0.1928, 0.8837, 0.3451], ["Al", 0.5676, 0.8066, 0.2493], ["O", 0.2917, 0.0571, 0.3713], ["O", 0.4931, 0.1854, 0.453], ["Al", 0.042, 0.6353, 0.5302], ["Al", 0.7129, 0.6421, 0.667], ["O", 0.0414, 0.7902, 0.4971], ["Al", 0.2172, 0.3359, 0.7053], ["O", 0.7484, 0.7914, 0.8087], ["O", 0.5159, 0.7813, 0.393], ["O", 0.8242, 0.8456, 0.301], ["O", 0.3522, 0.2437, 0.6062], ["O", 0.6365, 0.2532, 0.8172], ["Al", 0.4504, 0.3101, 0.6697], ["O", 0.2121, 0.0596, 0.4899], ["Al", 0.4753, 0.1356, 0.3883], ["Al", 0.6346, 0.1455, 0.6804], ["O", 0.5341, 0.2988, 0.905], ["O", 0.5163, 0.0032, 0.3915], ["Ta", 0.7046, 0.8144, 0.361], ["Al", 0.7253, 0.6384, 0.2753], ["Al", 0.6024, 0.6325, 0.7935], ["O", 0.8961, 0.2823, 0.4467], ["Al", 0.1369, 0.604, 0.6151], ["Al", 0.5248, 0.1479, 0.7681], ["O", 0.1321, 0.442, 0.705], ["O", 0.449, 0.1095, 0.2625], ["O", 0.6484, 0.7176, 0.2239], ["Al", 0.2915, 0.4255, 0.822], ["O", 0.2219, 0.3035, 0.7724], ["O", 0.0886, 0.7221, 0.5879], ["Al", 0.5117, 0.3092, 0.8417], ["O", 0.9533, 0.4694, 0.8457], ["O", 0.1091, 0.6801, 0.6757], ["Al", 0.3975, 0.4567, 0.4365], ["Al", 0.8233, 0.3233, 0.8129], ["O", 0.3859, 0.311, 0.3182], ["O", 0.8203, 0.9643, 0.7314], ["Al", 0.4244, 0.371, 0.5467], ["Al", 0.4229, 0.5704, 0.6308], ["O", 0.3092, 0.2252, 0.2156], ["O", 0.6987, 0.0139, 0.5725], ["Al", 0.8685, 0.1159, 0.4333], ["O", 0.414, 0.8495, 0.8327], ["O", 0.5042, 0.7865, 0.5028], ["Al", 0.3379, 0.6942, 0.8008], ["O", 0.3181, 0.5411, 0.462], ["O", 0.1675, 0.5609, 0.5529], ["Al", 0.4448, 0.2683, 0.2606], ["O", 0.446, 0.0404, 0.5465], ["O", 0.8695, 0.4721, 0.5335], ["O", 0.8447, 0.4414, 0.7593], ["Al", 0.0174, 0.7588, 0.6446], ["O", 0.5401, 0.4931, 0.3986], ["O", 0.8634, 0.1964, 0.7992], ["Al", 0.9965, 0.9841, 0.2976], ["O", 0.9144, 0.6868, 0.7859], ["Al", 0.5916, 0.3812, 0.4346], ["O", 0.6664, 0.2313, 0.6179], ["O", 0.8215, 0.8433, 0.5198], ["O", 0.0791, 0.8775, 0.3], ["Al", 0.7527, 0.5303, 0.7679], ["O", 0.167, 0.6528, 0.7755], ["O", 0.6728, 0.6139, 0.7341], ["O", 0.5851, 0.3072, 0.3706], ["O", 0.0653, 0.7566, 0.3892], ["O", 0.3235, 0.8775, 0.4588], ["O", 0.5852, 0.714, 0.6533], ["O", 0.055, 0.0379, 0.5667], ["O", 0.78, 0.5747, 0.3314], ["O", 0.3812, 0.4394, 0.6757], ["O", 0.3606, 0.3445, 0.8602], ["O", 0.4145, 0.5236, 0.5689], ["O", 0.8084, 0.0059, 0.3801], ["O", 0.6076, 0.8911, 0.3058], ["Ta", 0.7541, 0.433, 0.5953], ["Al", 0.2336, 0.1448, 0.7649], ["O", 0.4304, 0.5914, 0.7998], ["O", 0.9932, 0.0795, 0.4674], ["Al", 0.4779, 0.8781, 0.3453], ["O", 0.0726, 0.9921, 0.7736], ["O", 0.7999, 0.7577, 0.4043], ["Al", 0.8599, 0.6404, 0.3886], ["Al", 0.1385, 0.7647, 0.4486], ["Al", 0.0111, 0.938, 0.5074], ["H", 0.6201, 0.6744, 0.1914], ["H", 0.3165, 0.1646, 0.1913], ["H", 0.8734, 0.6116, 0.2122], ["H", 0.122, 0.0849, 0.2225], ["H", 0.4729, 0.8689, 0.8614], ["H", 0.3643, 0.3501, 0.8964], ["H", 0.117, 0.4912, 0.8512], ["H", 0.605, 0.2779, 0.9154]]}, "structure_after_r2scan": {"lattice_angstrom": [[11.0, 0.0, 0.0], [-5.5, 9.526, 0.0], [0.0, 0.0, 26.69]], "sites_fractional": [["Mo", 0.1704, 0.6679, 0.0561], ["S", 0.835, 0.3336, 0.9981], ["S", 0.8379, 0.3352, 0.1151], ["Mo", 0.3363, 0.9997, 0.057], ["S", 0.0028, 0.6675, 0.9978], ["S", 0.004, 0.6677, 0.1148], ["Mo", 0.1703, 0.1684, 0.0557], ["S", 0.8368, 0.8344, 0.9977], ["S", 0.8361, 0.8344, 0.1145], ["Mo", 0.3363, 0.5012, 0.055], ["S", 0.0031, 0.1679, 0.9974], ["S", 0.0042, 0.1685, 0.1146], ["Mo", 0.5034, 0.8346, 0.0558], ["S", 0.1689, 0.5011, 0.9971], ["S", 0.1708, 0.5012, 0.1143], ["Mo", 0.5032, 0.3344, 0.0564], ["S", 0.1705, 0.0004, 0.9978], ["S", 0.1694, 0.0016, 0.1144], ["Mo", 0.6696, 0.6674, 0.056], ["S", 0.3377, 0.3342, 0.9969], ["S", 0.3363, 0.3365, 0.1138], ["Mo", 0.8369, 0.0014, 0.0562], ["S", 0.5041, 0.6685, 0.997], ["S", 0.5015, 0.667, 0.1139], ["Mo", 0.6702, 0.1672, 0.0574], ["S", 0.3366, 0.8349, 0.9975], ["S", 0.3376, 0.8331, 0.1148], ["Mo", 0.8363, 0.5011, 0.0565], ["S", 0.5031, 0.1653, 0.9997], ["S", 0.5029, 0.1678, 0.1158], ["Mo", 0.0031, 0.8341, 0.0563], ["S", 0.6698, 0.5007, 0.9979], ["S", 0.6695, 0.5012, 0.1151], ["Mo", 0.0034, 0.3347, 0.056], ["S", 0.6705, 0.0024, 0.9979], ["S", 0.6698, 0.9995, 0.1152], ["O", 0.8848, 0.6805, 0.234], ["Al", 0.3624, 0.0459, 0.4922], ["O", 0.6143, 0.485, 0.8118], ["O", 0.3868, 0.1716, 0.7952], ["O", 0.1324, 0.9527, 0.6483], ["Ta", 0.1574, 0.1177, 0.6234], ["O", 0.7849, 0.4945, 0.4343], ["O", 0.8193, 0.2037, 0.691], ["Al", 0.9812, 0.3271, 0.6658], ["O", 0.3223, 0.6613, 0.641], ["Al", 0.7843, 0.0982, 0.7478], ["O", 0.2101, 0.8494, 0.2146], ["O", 0.2725, 0.1976, 0.7001], ["Ta", 0.6851, 0.8976, 0.5215], ["O", 0.966, 0.4419, 0.6253], ["Al", 0.5714, 0.4287, 0.3345], ["Al", 0.3661, 0.9092, 0.2489], ["Al", 0.4842, 0.8083, 0.6733], ["O", 0.8945, 0.7828, 0.6896], ["O", 0.4862, 0.4159, 0.4814], ["O", 0.0621, 0.5903, 0.4668], ["O", 0.5304, 0.9764, 0.6489], ["O", 0.0865, 0.1287, 0.3309], ["O", 0.4408, 0.8065, 0.2327], ["Al", 0.1759, 0.1988, 0.4732], ["O", 0.2579, 0.2812, 0.4159], ["O", 0.6054, 0.0615, 0.7426], ["O", 0.2208, 0.5287, 0.8462], ["O", 0.2388, 0.3219, 0.5232], ["O", 0.5989, 0.399, 0.5595], ["Al", 0.2471, 0.194, 0.3574], ["Al", 0.9975, 0.5899, 0.7953], ["Al", 0.5687, 0.0617, 0.5874], ["O", 0.5806, 0.6584, 0.3085], ["O", 0.6224, 0.4568, 0.6539], ["Al", 0.2089, 0.6364, 0.712], ["O", 0.0252, 0.9831, 0.2267], ["O", 0.3916, 0.7461, 0.7304], ["Al", 0.489, 0.8727, 0.4456], ["O", 0.5964, 0.4309, 0.2653], ["Al", 0.8931, 0.4363, 0.4648], ["O", 0.5278, 0.2207, 0.7048], ["O", 0.3179, 0.8453, 0.3201], ["Al", 0.0595, 0.8353, 0.2351], ["O", 0.0811, 0.2313, 0.6562], ["O", 0.6952, 0.0042, 0.4659], ["O", 0.837, 0.633, 0.6183], ["Ta", 0.8902, 0.8566, 0.7571], ["Al", 0.2751, 0.5084, 0.5222], ["Al", 0.1902, 0.881, 0.346], ["Al", 0.5578, 0.7692, 0.2612], ["O", 0.2872, 0.0529, 0.3734], ["O", 0.4864, 0.1876, 0.4543], ["Al", 0.0431, 0.6391, 0.5304], ["Al", 0.7149, 0.6478, 0.6666], ["O", 0.039, 0.7922, 0.4976], ["Al", 0.2181, 0.3404, 0.7052], ["O", 0.7496, 0.7958, 0.8083], ["O", 0.5169, 0.7821, 0.3937], ["O", 0.8301, 0.8505, 0.3036], ["O", 0.3532, 0.2479, 0.6057], ["O", 0.6382, 0.2593, 0.816], ["Al", 0.45, 0.3136, 0.6689], ["O", 0.2083, 0.0609, 0.4901], ["Al", 0.4711, 0.1318, 0.3905], ["Al", 0.6352, 0.1498, 0.6799], ["O", 0.5307, 0.296, 0.9042], ["O", 0.5147, 0.0022, 0.3944], ["Ta", 0.7107, 0.8283, 0.3604], ["Al", 0.7155, 0.6303, 0.2728], ["Al", 0.603, 0.637, 0.7933], ["O", 0.8893, 0.2842, 0.4488], ["Al", 0.1379, 0.6078, 0.6149], ["Al", 0.5255, 0.153, 0.7676], ["O", 0.1338, 0.4469, 0.7045], ["O", 0.4503, 0.0913, 0.2624], ["O", 0.6563, 0.7135, 0.2229], ["Al", 0.2924, 0.4311, 0.8224], ["O", 0.2233, 0.3094, 0.7724], ["O", 0.0897, 0.7262, 0.5879], ["Al", 0.5126, 0.3138, 0.8413], ["O", 0.9533, 0.474, 0.8451], ["O", 0.1093, 0.6835, 0.6757], ["Al", 0.3963, 0.4591, 0.4334], ["Al", 0.8246, 0.3273, 0.8125], ["O", 0.3875, 0.293, 0.3176], ["O", 0.8191, 0.9666, 0.7303], ["Al", 0.4258, 0.3771, 0.5449], ["Al", 0.4236, 0.5747, 0.6302], ["O", 0.3109, 0.2047, 0.214], ["O", 0.6969, 0.0163, 0.5723], ["Al", 0.865, 0.119, 0.4362], ["O", 0.4204, 0.8577, 0.8308], ["O", 0.4982, 0.7851, 0.5041], ["Al", 0.3397, 0.6997, 0.8003], ["O", 0.3167, 0.5425, 0.4598], ["O", 0.1691, 0.5653, 0.5525], ["Al", 0.4438, 0.249, 0.2596], ["O", 0.4429, 0.0419, 0.5468], ["O", 0.8686, 0.4767, 0.5336], ["O", 0.8469, 0.4464, 0.7585], ["Al", 0.0197, 0.7636, 0.6445], ["O", 0.533, 0.4853, 0.3935], ["O", 0.8646, 0.2007, 0.7982], ["Al", 0.0006, 0.986, 0.2948], ["O", 0.9156, 0.6911, 0.7855], ["Al", 0.5888, 0.3819, 0.4343], ["O", 0.6657, 0.2351, 0.6173], ["O", 0.8203, 0.8441, 0.5216], ["O", 0.0831, 0.8804, 0.2995], ["Al", 0.7538, 0.5343, 0.7676], ["O", 0.1682, 0.6559, 0.775], ["O", 0.676, 0.6206, 0.7338], ["O", 0.5908, 0.3004, 0.3721], ["O", 0.0562, 0.7563, 0.3893], ["O", 0.3179, 0.8767, 0.4597], ["O", 0.586, 0.7189, 0.6527], ["O", 0.0562, 0.0417, 0.5673], ["O", 0.7646, 0.5756, 0.3323], ["O", 0.3817, 0.4439, 0.6751], ["O", 0.3625, 0.3505, 0.8602], ["O", 0.4163, 0.529, 0.5682], ["O", 0.8116, 0.0139, 0.382], ["O", 0.6154, 0.9045, 0.3077], ["Ta", 0.7522, 0.4371, 0.595], ["Al", 0.2341, 0.15, 0.7651], ["O", 0.4307, 0.5955, 0.799], ["O", 0.9916, 0.0837, 0.4688], ["Al", 0.4803, 0.8817, 0.3463], ["O", 0.0728, 0.9973, 0.7733], ["O", 0.7918, 0.7589, 0.406], ["Al", 0.8514, 0.6435, 0.3891], ["Al", 0.1328, 0.7664, 0.4482], ["Al", 0.0085, 0.9399, 0.5083], ["H", 0.6962, 0.7424, 0.1901], ["H", 0.3129, 0.1319, 0.1944], ["H", 0.8776, 0.5974, 0.219], ["H", 0.1111, 0.0694, 0.2163], ["H", 0.4305, 0.8682, 0.8664], ["H", 0.3615, 0.3489, 0.8965], ["H", 0.1203, 0.4982, 0.8522], ["H", 0.5965, 0.2684, 0.9149]]}, "definitions": "The barrier for holes is the channel's valence edge less the insulator's, and that for electrons is the insulator's conduction edge less the channel's. By our own rule, the glass's valence edge passes over one filled level for every 20 anions, which in oxides usually puts it 0.2 to 0.7 eV under the highest, and with nitrogen can put it further. Its conduction edge passes over up to as many empty levels that are spread over fewer than ten atoms.", "run_times": ["r²SCAN and HSE06 on the channel in our DFT code, 2 runs (3 to 12 atoms): 8 to 30 s each on 16 vCPUs (AMD EPYC, Intel Xeon).", "melt, quench and vibrations of the glass with PET-MAD, 6 runs (120 atoms): 1,662 to 2,682 s each on 4 vCPUs (AMD EPYC).", "r²SCAN relaxation of the glass in our DFT code, 6 runs (120 atoms): 97 to 299 s each on 16 vCPUs (AMD EPYC, Intel Xeon).", "levels of the glass in our DFT code, once with HSE06 and twice with dielectric-dependent PBE0, 6 runs (120 atoms): 149 to 371 s each on 16 vCPUs (AMD EPYC, Intel Xeon).", "melt and quench of the film with PET-MAD, 16 runs (142 atoms): 1,902 to 4,614 s each on 4 vCPUs (AMD EPYC).", "relaxation of the sheet on the film with PET-MAD and D3, 16 runs (178 atoms): 431 to 839 s each on 4 vCPUs (AMD EPYC).", "r²SCAN+rVV10 relaxation of the stack in our DFT code, 16 runs (178 atoms): 46 to 203 s each on 16 vCPUs (AMD EPYC, Intel Xeon)."]}